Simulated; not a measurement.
{"formula": "Mg2ZnCl6", "space_group": "P-31m", "property": "refractive index and optical absorption", "method": {"name": "r²SCAN+rVV10 by independent particles, moved to HSE06's gap, without excitons, local fields, phonons or spin–orbit coupling", "program": "dft", "known_error": "In our tests on 54 crystals with direct gaps over 1.2 eV, it missed the refractive index measured below the gap by 3% on average, while Abbe numbers were about a quarter too high, and absorption near the edge was often only half the measured."}, "notes": ["Local fields would lower the index and the absorption most for light polarised perpendicular to its layers. In our tests on four layered semiconductors, that index less the one within the layers was 0.2 to 0.6 too high, so a large birefringence may be half the real one, and a small one many times too small or of the wrong sign.", "The onsets rest on HSE06's gap, which is too narrow in such halides, and leave out excitons, which lower a real edge and so take back part of that error. In our tests on five, that gap lay from 1.5 eV under the measured edge of absorption to 0.3 above it.", "The remaining notes are on the crystal's structure and ground state.", "The gap of a halide in r²SCAN+rVV10 is typically 25 to 35% too narrow, by our tests."], "values": {"refractive_index_at_long_wavelengths": 1.76, "electronic_permittivity": 3.09, "refractive_index_at_589_nm": 1.78, "refractive_index_at_589_nm_by_polarisation": {"across c": 1.79, "along c": 1.76}, "birefringence_at_long_wavelengths": 0.031, "birefringence_at_589_nm": 0.033, "abbe_number": 49, "onset_of_direct_absorption_at_1_per_μm_eV": 6.35, "onset_above_band_gap_eV": 0.09, "onset_of_direct_absorption_at_10_per_μm_eV": 6.75, "direct_absorption_at_589_nm_per_μm": 0, "efficiency_of_an_ideal_solar_cell_0.5_μm_thick_by_direct_absorption_percent": 0.0}, "structure": {"cell": {"a": 6.22, "c": 5.829}, "sites": [["Mg", "2c", "1/3", "2/3", 0], ["Zn", "1a", 0, 0, 0], ["Cl", "6k", 0.3293, 0, 0.2349]], "relaxed_in": "r²SCAN+rVV10", "starting_structure": "a calculated one from the Alexandria database"}, "ground_state": {"method": "r²SCAN+rVV10", "program": "dft", "energy_above_hull_meV_per_atom": 9, "magnetic_order": "none"}, "notes_on_the_results": {"notes": ["Every transition is moved up by 0.85 eV, which makes the least direct gap 6.27 eV, as in HSE06. That is also its band gap.", "The transition across r²SCAN+rVV10's least direct gap, at Γ, is allowed: its Kane energy 2|p|²/m is 1.91 eV, as a mean over polarisations (0.00 across c and 5.7 along c).", "Some polarisation reaches 1 per μm at 6.28 eV, and at 6.51 eV all of them do, a spread of 0.23 eV. By axis, it is first reached at 6.51 eV across c and 6.28 eV along c.", "Up to 13 eV, the mean ε₂, smoothed by 0.1 eV, has peaks of 1.0 at 6.9 eV, 7.0 at 10.0 eV and 7.3 at 11.9 eV."]}, "run_times": {"this_property": ["HSE06 single point with band energies (9 atoms, 36 k-points, bands at 4 k-points): 11 s on 16 vCPUs (AMD EPYC).", "r²SCAN+rVV10 single point with independent-particle optics (9 atoms, 96 k-points, 75 bands, k·p interpolation between the k-points): 24 s on 4 vCPUs (AMD EPYC).", "r²SCAN+rVV10 single point with independent-particle optics (9 atoms, 96 k-points, 1 k-point for the optics, 22 empty bands): 13 s on 4 vCPUs (AMD EPYC).", "Together these used 5.4 vCPU-minutes."]}}